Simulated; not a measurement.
{"formula": "Al2Si2O5(OH)4", "space_group": "P1", "property": "Seebeck coefficient against doping and temperature", "of": {"carriers": "holes"}, "method": {"name": "Boltzmann equation at a constant relaxation time, on HSE06's bands with spin–orbit coupling, as our own script fitted them to its levels and r²SCAN's", "program": "The DFT code and BoltzTraP2 26.3.1", "known_error": "In our only tests with gaps over 1 eV in r²SCAN, on three oxides and TiCoSb, whose gaps reach 2.2 eV, it fell short of all 14 measured coefficients, typically by a third."}, "notes": ["BoltzTraP2 interpolated the bands from 236 k-points that symmetry leaves distinct, and misses further points near the edges by about 1 meV.", "Each mass is that of one parabolic band with as many holes and the same conductivity or Seebeck coefficient.", "While one sign of carrier conducts, the coefficient depends on how the relaxation time changes with energy, and not on its length. The second set of values has scattering in proportion to the density of states, which in doped crystals missed measurements by more, nearly always falling short, and sometimes had the wrong sign.", "Doping only moves the Fermi level in the static crystal's bands, which is crude at 10²¹ per cm³. Phonon drag and polarons are left out, and whether the crystal can be so doped or so heated isn't calculated.", "The remaining notes are on the crystal's structure and ground state.", "The gap in r²SCAN+rVV10 is typically 20 to 30% too narrow, by our tests."], "caution": "Some of these results are doubtful; see the notes after them.", "structure": {"cell": {"a": 5.142, "b": 5.141, "c": 7.338, "alpha": 74.44, "beta": 84.5, "gamma": 60.2}, "sites": [["Al", "1a", 0, 0, 0], ["Al", "1a", 0.3291, 0.3293, 0.0018], ["H", "1a", 0.3462, 0.5685, 0.2603], ["H", "1a", 0.4642, 0.9179, 0.8512], ["H", "1a", 0.6849, 0.8898, 0.2617], ["H", "1a", 0.9601, 0.2766, 0.2491], ["Si", "1a", 0.0055, 0.8013, 0.6126], ["Si", "1a", 0.6626, 0.4582, 0.6145], ["O", "1a", 0.0407, 0.7251, 0.8386], ["O", "1a", 0.056, 0.2261, 0.1351], ["O", "1a", 0.2767, 0.1065, 0.848], ["O", "1a", 0.2909, 0.6099, 0.1299], ["O", "1a", 0.3264, 0.6326, 0.5183], ["O", "1a", 0.6609, 0.3451, 0.8401], ["O", "1a", 0.6753, 0.992, 0.13], ["O", "1a", 0.785, 0.703, 0.5422], ["O", "1a", 0.8609, 0.1721, 0.518]], "relaxed_in": "r²SCAN+rVV10", "starting_structure": "a measured one from the Crystallography Open Database"}, "values": {"net_doping_per_cm3": [1e+18, 1e+19, 1e+20, 1e+21], "seebeck_coefficient_microvolt_per_K": {"300 K": [774, 575, 377, 176], "600 K": [817, 618, 420, 220], "900 K": [845, 646, 448, 248]}, "seebeck_coefficient_with_scattering_by_density_of_states_microvolt_per_K": {"300 K": [752, 554, 355, 154], "600 K": [803, 605, 406, 207], "900 K": [842, 644, 445, 248]}, "seebeck_coefficient_by_axis_microvolt_per_K": {"best conducting": {"300 K": [778, 580, 381, 180], "600 K": [817, 619, 420, 219], "900 K": [842, 644, 446, 246]}, "second": {"300 K": [767, 568, 370, 168], "600 K": [815, 616, 418, 218], "900 K": [847, 648, 450, 251]}, "third": {"300 K": [798, 600, 402, 209], "600 K": [854, 655, 457, 258], "900 K": [877, 679, 480, 281]}}, "conductivity_over_relaxation_time_1e18_per_ohm_m_s": {"300 K": [0.0055, 0.055, 0.55, 5.1], "600 K": [0.0034, 0.034, 0.34, 3.2], "900 K": [0.0024, 0.024, 0.24, 2.2]}, "conductivity_over_relaxation_time_by_axis_1e18_per_ohm_m_s": {"best conducting": {"300 K": [0.0096, 0.096, 0.96, 9.1], "600 K": [0.0061, 0.061, 0.61, 5.6], "900 K": [0.0042, 0.042, 0.42, 4.0]}, "second": {"300 K": [0.0068, 0.068, 0.67, 6.2], "600 K": [0.004, 0.04, 0.4, 3.7], "900 K": [0.0028, 0.028, 0.28, 2.6]}, "third": {"300 K": [0.00017, 0.0017, 0.017, 0.17], "600 K": [0.00014, 0.0014, 0.014, 0.14], "900 K": [0.00012, 0.0012, 0.012, 0.11]}}, "fermi_level_below_the_valence_band_top_eV": {"300 K": [-0.18, -0.12, -0.06, 0.0], "600 K": [-0.42, -0.3, -0.18, -0.05], "900 K": [-0.66, -0.48, -0.3, -0.12]}, "conductivity_mass_in_electron_masses": {"300 K": [5.1, 5.1, 5.1, 5.5], "600 K": [8.2, 8.2, 8.3, 8.9], "900 K": [12, 12, 12, 13]}, "seebeck_mass_in_electron_masses": {"300 K": [8.8, 8.8, 8.7, 7.7], "600 K": [6.1, 6.1, 6.1, 5.7], "900 K": [5.1, 5.1, 5.0, 4.8]}, "highest_power_factor_over_relaxation_time_1e10_W_per_m_K2_s": {"300 K": 16, "600 K": 15, "900 K": 14}, "doping_at_that_power_factor_per_cm3": {"300 K": 9e+20, "600 K": 1e+21, "900 K": 1e+21}, "seebeck_coefficient_at_that_power_factor_microvolt_per_K": {"300 K": 189, "600 K": 220, "900 K": 248}, "gap_of_these_bands_eV": 7.07}, "ground_state": {"method": "r²SCAN+rVV10", "program": "dft", "energy_above_hull_meV_per_atom": 10, "magnetic_order": "none"}, "notes_on_the_results": {"notes": ["The holes are so heavy that they may hop rather than move in bands, which the calculation assumes.", "The bands are r²SCAN's, corrected by a fit to HSE06's own levels at 58 k-points. Near the edges the fit misses a point that is left out of it by about 3 meV, on average.", "The bands have a gap of 7.07 eV, against a gap of 5.86 eV in r²SCAN with spin–orbit coupling.", "Within 0.3 eV of their top, the valence bands have maxima at the zone-boundary point k = (0, 0.5, 0) (one valley), at the zone-boundary point k = (0.5, 0, 0) (one valley), at the zone-boundary point k = (0.5, 0.5, 0) (one valley, 0.01 eV lower), at the zone-boundary point k = (0, 0, 0.5) (one valley, in one spin–orbit branch, 0.09 eV lower) and further off at other points. Here k is in the reciprocal axes of the conventional cell. Valleys with a barrier of under 15 meV between them count as one. Where the coupling parts the spins, a valley that is named for a point may lie beside it.", "The values without an axis are for grains of all orientations side by side. In so low a symmetry the axes are the conductivity's principal ones, which are found anew at each doping and temperature. It can conduct under 5% as well along the third as it does at best, so the coefficient there is of little use.", "The highest power factor is sought among the dopings of 10¹⁷ to 10²¹ per cm³ that give the coefficient the carriers' own sign, and leave the Fermi level within 0.5 eV of the gap. At 600 and 900 K it is still rising at one of those limits."]}, "run_times": {"this_property": ["r²SCAN single point (17 atoms, 75 k-points): 16 s on 4 vCPUs (AMD EPYC).", "r²SCAN single point (17 atoms, 280 k-points): 11 s on 16 vCPUs (AMD EPYC).", "r²SCAN single point with band energies, 2 runs (17 atoms, 75 k-points): 8 s (bands at 52 k-points) and 14 s (bands at 194 k-points) on 16 vCPUs (AMD EPYC).", "r²SCAN+SOC single point with band energies, 5 runs (17 atoms, 75 k-points): from 21 s (bands at 116 k-points) to 35 s (bands at 141 k-points) on 16 vCPUs, summing to 2.0 min.", "Gaussian-process model of a hybrid's correction to the bands, 3 runs: 2 to 3 s each on 4 vCPUs (AMD EPYC), summing to 8 s.", "HSE06+SOC single point with band energies, 2 runs (17 atoms, 40 k-points, light settings): 75 s (bands at 16 k-points) and 2.9 min (bands at 20 k-points) on 16 vCPUs.", "BoltzTraP2, band interpolation and Boltzmann transport (17 atoms, 16 bands, 236 irreducible k-points): 13 s on 4 vCPUs (AMD EPYC).", "BoltzTraP2, band interpolation and search for valleys (17 atoms, 16 bands, 236 irreducible k-points): 7 s on 4 vCPUs (AMD EPYC).", "Together these used 1.8 vCPU-hours."]}}